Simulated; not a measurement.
{"formula": "TaCrP", "space_group": "P4/nmm", "property": "orbital make-up of the electronic states", "method": {"name": "r²SCAN, with Löwdin's projections of the states", "program": "our DFT code", "known_error": "In our tests on 61 crystals, our DFT code and VASP agreed within 0.05 eV on a centre and 1 point on a share nine times in ten, but another choice of orbitals often changes a share by 10 to 60% of itself, and typically moves a centre by 0.1 eV, or by 0.3 for an early metal's d and 0.7 for a metal's p."}, "notes": ["Our DFT code projects the states on free atoms' orbitals, made orthogonal by Löwdin's method, and our own script averages over energy, so counts and shares are approximate.", "A shell's centre is the mean energy of the middle 80% of its filled states, over all its element's atoms, and its marks are the means around their 10% and 90% points. Its count includes its share of the bonds, so a formally empty shell has one too.", "Energies are from the Fermi level, and states are counted down to −17 eV. A shell may have gaps between its marks, so its centre is a mean and needn't be a level. Weight in a distant band can pull a mark far out, and the centre too.", "Densities of states are of both spins, and are converged to about 5%, except beside narrow peaks and in dips. Those at the Fermi level are averaged over about 0.1 eV, so beside a steep edge they take in its tail.", "The rest of the states lies in shells that aren't named, such as most elements' outer s, or in no orbital, as between the atoms. Most metals' empty p shells aren't projected on, so their neighbours' counts and shares take in part of that weight.", "These states are calculated without spin–orbit coupling, which would split Ta 5d.", "The remaining notes are on the crystal's structure and ground state.", "r²SCAN puts the magnetic metals Cr, Fe and Co too low in energy beside many of their compounds, so one that has been made can seem unstable, most of all where that element is among its competing phases.", "r²SCAN can give a metal moments that are too large, or that the real one lacks, and can choose the wrong order."], "caution": "The crystal's structure or ground state is in some doubt; see the notes after the results.", "structure": {"origin_choice": 2, "cell": {"a": 3.531, "c": 6.487}, "sites": [["Ta", "2c", 0.25, 0.25, 0.3521], ["Cr", "2a", 0.75, 0.25, 0], ["P", "2c", 0.25, 0.25, 0.7502]], "relaxed_in": "r²SCAN", "starting_structure": "a calculated one from the Alexandria database"}, "values": {"filled_shells": {"Ta 5d": {"electrons_per_atom": 4.2, "centre_eV": -3.44, "lower_mark_eV": -8.2, "upper_mark_eV": -0.8}, "Cr 3d": {"electrons_per_atom": 5.3, "centre_eV": -2.63, "lower_mark_eV": -6.0, "upper_mark_eV": -0.7}, "P 3p": {"electrons_per_atom": 3.6, "centre_eV": -5.8, "lower_mark_eV": -7.7, "upper_mark_eV": -3.3}}, "states_at_the_fermi_level_per_eV_per_atom": 0.39, "mean_states_per_eV_per_atom_in_ranges_from_the_fermi_level": {"−1.5 to 0 eV": 0.58, "−0.3 to 0 eV": 0.39, "0 to 0.3 eV": 0.53, "0 to 1.5 eV": 0.8}, "shares_at_the_fermi_level_percent": {"Cr 3d": 58, "Ta 5d": 32, "P 3p": 3, "the rest": 8}, "states_at_the_fermi_level_per_eV_per_atom_of_its_element": {"Ta 5d": 0.37, "Cr 3d": 0.67, "P 3p": 0.032}}, "ground_state": {"method": "r²SCAN", "program": "our DFT code", "energy_above_hull_meV_per_atom": 66, "magnetic_order": "antiferromagnetic"}, "notes_on_the_results": {"notes": ["Within 1.5 eV of the Fermi level the density of states, per eV and atom and averaged over about 0.1 eV, is highest (1.05) at +0.80 eV. Within 1.5 eV of the Fermi level it is lowest (0.38) at −0.05 eV.", "The remaining notes are on the crystal's structure and ground state.", "The crystal lies 66 meV per atom above another structure of this formula, one from the Materials Project in space group Pnma."]}, "run_times": {"this_property": ["Our DFT code, r²SCAN single point with density of states (6 atoms, 600 k-points, 3,610-point k-mesh for the density of states, spin-polarised): 15 s on 16 vCPUs (AMD EPYC)."]}}